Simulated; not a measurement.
{"formula": "ZrZnGa", "space_group": "Pnma", "property": "electric field gradients and quadrupole couplings", "method": {"name": "r²SCAN", "program": "dft", "known_error": "In our tests on 74 crystals, 83 quadrupole couplings of various elements lay typically 10% from the measured ones, and within 25% four times in five, though small ones can be far off."}, "notes": ["The gradients are for atoms at rest. Vzz is the tensor's principal value of largest size. A coupling is the size of eQVzz/h, for the isotope's tabulated quadrupole moment Q (Stone, IAEA, INDC(NDS)-0833, 2021)."], "caution": "Some of these results are doubtful; see the notes after them.", "structure": {"cell": {"a": 6.562, "b": 4.195, "c": 7.421}, "sites": [["Zr", "4c", 0.0021, 0.25, 0.2187], ["Zn", "4c", 0.2104, 0.25, 0.5835], ["Ga", "4c", 0.2739, 0.25, 0.9126]], "relaxed_in": "r²SCAN", "starting_structure": "a guess, made by putting other elements into another crystal's structure, and relaxing or resizing it with learned potentials"}, "values": {"sites": {"Zr": {"Vzz_1e21_V_per_m2": -8.09, "asymmetry": 0.03, "isotope": "91Zr", "quadrupole_coupling_size_MHz": 34.4, "highest_NQR_line_MHz": 10.3}, "Zn": {"Vzz_1e21_V_per_m2": 3.06, "asymmetry": 0.06, "isotope": "67Zn", "quadrupole_coupling_size_MHz": 9.02, "highest_NQR_line_MHz": 2.7}, "Ga": {"Vzz_1e21_V_per_m2": 4.51, "asymmetry": 0.01, "Vzz_axis": "at 75° to its shortest bond (to Zn)", "isotope": "69Ga", "quadrupole_coupling_size_MHz": 18.7, "highest_NQR_line_MHz": 9.33}}}, "ground_state": {"method": "r²SCAN", "program": "dft", "energy_above_hull_meV_per_atom": 0, "magnetic_order": "none"}, "notes_on_the_results": {"notes": ["Among the atoms of Ga, Vzz lies along 2 different directions.", "By Löwdin's projections, Ga's p orbital along the axis of Vzz holds 0.98 electrons, and the two across it 1.04 each on average. These counts move charge from anions to cations, so they compare only between sites with like neighbours, and to about 0.03 electron. In our tests an imbalance of under 0.2 electron followed the gradient poorly.", "At Zr and Zn, a coarser mesh of k-points may change the gradient by up to a quarter, or by 0.04 × 10²¹ V/m² where it is small."]}, "run_times": {"this_property": ["r²SCAN single point with electric field gradients (12 atoms, 924 k-points): 11 s on 16 vCPUs (AMD EPYC).", "r²SCAN single point with electric field gradients (12 atoms, 432 k-points): 20 s on 4 vCPUs (AMD EPYC).", "r²SCAN single point (12 atoms, 432 k-points): 60 s on 4 vCPUs (Intel Xeon).", "Together these used 8.3 vCPU-minutes."]}}